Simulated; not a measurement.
{"formula": "YCu7O12", "space_group": "Im-3", "property": "band gap and magnetic moments under pressure", "method": {"name": "r²SCAN, from cells of slightly less and more volume with the shape and atoms relaxed, at 0 K", "program": "dft", "known_error": "In our tests of r²SCAN on nine mostly stiff crystals without moments, the gap's dE/d ln V was on average 1.0 eV from the measured one and its dE/dP 7 meV per GPa, though a soft crystal's error per GPa can be many times that, and those tests say nothing of a magnet's slopes."}, "notes": ["The remaining notes are on the crystal's structure and ground state.", "r²SCAN can choose the wrong magnetic order, or give one to a crystal that really has none."], "caution": "Some of these results are doubtful; see the notes after them.", "values": {"gap_slope_with_pressure_meV_per_GPa": 2.1, "gap_slope_with_log_volume_eV": -0.44, "least_direct_gap_slope_with_log_volume_eV": -1.2, "log_moment_slope_with_log_volume": 0.24, "hydrostatic_bulk_modulus_GPa": 210}, "structure": {"cell": {"a": 7.227}, "sites": [["Y", "2a", 0, 0, 0], ["Cu", "6b", 0, 0.5, 0.5], ["Cu", "8c", 0.25, 0.25, 0.25], ["O", "24g", 0, 0.1691, 0.3075]], "relaxed_in": "r²SCAN", "starting_structure": "a calculated one from the Materials Project"}, "ground_state": {"method": "r²SCAN", "program": "dft", "energy_above_hull_meV_per_atom": 24, "band_gap_eV": 0.45, "magnetic_order": "antiferromagnetic"}, "notes_on_the_results": {"notes": ["With 2% less and more volume (steps of 0.02 in ln V), and the shape and atoms relaxed, in the same magnetic order, the pressure changes by +4.40 and −4.00 GPa, which is a bulk modulus of 210 GPa.", "The r²SCAN gap changes by +8 meV when squeezed and by −9 meV when stretched, so dE/d ln V is −0.44 eV and dE/dP is 2.1 meV per GPa.", "The least direct gap changes by +24 meV when squeezed and by −24 meV when stretched, so its dE/d ln V is −1.20 eV and its dE/dP is 5.7 meV per GPa.", "The integral of the spin density's size, which is 0.22 μB per atom, changes by −0.49% when squeezed and by +0.47% when stretched, so d ln m/d ln V is 0.24.", "A slope of under 1 eV in the volume is within the method's error, so even its sign is unsure.", "The remaining notes are on the crystal's structure and ground state.", "Without a U, the gap in r²SCAN of a compound with moments on an open d shell can be several times too narrow."]}, "run_times": {"this_property": ["r²SCAN relaxation in a fixed cell, 3 runs (40 atoms, 5×5×5 k-mesh, spin-polarised): from 18 s (1 step) to 39 s (3 steps) on 16 vCPUs (AMD EPYC), summing to 87 s.", "r²SCAN single point with band energies, 3 runs (40 atoms, 5×5×5 k-mesh, bands at 22 k-points, spin-polarised): 20 to 23 s each on 16 vCPUs (AMD EPYC), summing to 65 s.", "Together these used 41 vCPU-minutes."]}}